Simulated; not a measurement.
{"formula": "Cr(BF4)F", "space_group": "C2/c", "property": "magnetic ordering temperature, exchange couplings and magnons", "method": {"name": "r²SCAN+U (U = 1 eV on Cr) fit to collinear orders' energies, with a classical Monte Carlo", "program": "The DFT code and UppASD 6.0.2", "known_error": "On oxides and fluorides with a U it was mostly too low, and came within a quarter of the measured ordering temperature for 7 of 9 in our first test but only 1 of 11 in a second, where it gave 0.1 to 2 times the measured one, and it was far too high for a ferromagnetic iodide."}, "notes": ["These values belong to the calculated collinear order, which may well not be the real one, and another order would have others.", "The couplings are from the energies of collinear orders, with the relaxed crystal held. 16 runs were made, in cells of up to 28 atoms. The k-meshes have 24 to 45 points.", "The model leaves out anisotropy, which can hold a collinear order against a small gain.", "The Curie–Weiss temperature is much rougher than an ordering temperature, and can have the wrong sign where couplings compete.", "A coupling's neighbours are the number of such pairs that an atom of its first site has, on average.", "With the same couplings, quantum spins S would have mean-field and Curie–Weiss temperatures (S + 1)/S times as large as these classical ones.", "With a U the couplings and magnons may still be too strong. Classical spins order too low, which can hide that in the temperature.", "The remaining notes are on the crystal's structure and ground state.", "In our tests on five chlorides and bromides, the gap in r²SCAN with a U was up to 1.5 eV too narrow. We have tested no fluoride, whose gap may be several eV too narrow.", "r²SCAN+U can choose the wrong magnetic order, or give one to a crystal that really has none."], "caution": "Some of these results are doubtful; see the notes after them.", "values": {"curie_temperature_K": null, "mean_field_temperature_K": null, "curie_weiss_temperature_K": 8.4, "model_keeps_the_order": false, "magnon_bandwidth_meV": null, "mean_spins_with_what_they_induce_μB": {"Cr": 4.0}, "chief_couplings": [{"pair": "Cr–Cr", "distance_Å": 3.58, "neighbours": 2, "J_meV": 1.04}, {"pair": "Cr–Cr", "distance_Å": 5.5, "neighbours": 4, "J_meV": 0.0}, {"pair": "Cr–Cr", "distance_Å": 5.57, "neighbours": 4, "J_meV": 0.01}, {"pair": "Cr–Cr", "distance_Å": 6.58, "neighbours": 2, "J_meV": -0.02}, {"pair": "Cr–Cr", "distance_Å": 7.17, "neighbours": 2, "J_meV": 0.05}]}, "structure": {"cell": {"a": 7.384, "b": 8.145, "c": 7.166, "beta": 117.02}, "sites": [["Cr", "4a", 0, 0, 0], ["B", "4e", 0, 0.3331, 0.25], ["F", "4e", 0, 0.9099, 0.25], ["F", "8f", 0.0798, 0.23, 0.1448], ["F", "8f", 0.1552, 0.4279, 0.3953]], "relaxed_in": "r²SCAN+U (U = 1 eV on Cr)", "starting_structure": "a calculated one from the Alexandria database"}, "ground_state": {"method": "r²SCAN+U", "program": "dft", "energy_above_hull_meV_per_atom": 0, "magnetic_order": "ferromagnetic", "kind_of_order_is_decided_in_this_method": false}, "notes_on_the_results": {"notes": ["They are fitted to E = −Σ J e·e over pairs of unit vectors, so a positive J favours parallel spins. There are 7 couplings, out to 7.4 Å, which take in those of longer bonds. Of the couplings, 1 is too small to tell from none, and taken as none. The fit misses the energies by 0.00 meV per spin, where those energies span 2.1 meV per spin.", "All of one atom's couplings add up to: Cr +2.18 meV.", "Cooled in UppASD, the model ends in a spiral or canted state, 0.01 meV per spin below this order. That gain is 1.3% of the cooled state's energy. In that state the Cr–Cr pairs at 5.50 Å that are parallel in this order have a mean cosine of +0.31, and the Cr–Cr pairs at 6.58 Å that are parallel in this order have a mean cosine of −0.81.", "In a classical Monte Carlo (UppASD) the cooled state orders at 1.4 K, against 8.6 K in mean field. Since that state isn't the collinear order that was calculated, neither of its temperatures is given as a value. Its couplings of over a twentieth of the strongest join the spins only into chains. The Monte Carlo's figure then rests on what little holds the order together, and on the shape of the sample that was simulated, so it isn't given as a value. Whether and where the real crystal orders would also depend on quantum fluctuations and on the anisotropy, which is left out.", "The remaining notes are on the crystal's structure and ground state.", "The lowest calculated mixture of competing phases rests on the fitted energy of Cr, with which that metal's compounds are usually off by 0.1 eV for each of its atoms, and seldom by over 0.3. Alloys and other metal-rich compounds of Cr are left out in r²SCAN+U, and one of them might lower the mixture.", "The magnetic order is undecided, since the lowest states are too close to rank with confidence.", "The gap depends on the order: in r²SCAN+U and on the same k-points, another state, with opposed spins and no net moment, has a gap that is 0.07 eV wider."]}, "run_times": {"this_property": ["r²SCAN+U single point, 2 runs (14 atoms, 45 k-points, spin-polarised): 12 to 29 s each on 4 vCPUs (AMD EPYC).", "r²SCAN+U single point, 14 runs (28 atoms, spin-polarised): from 8 s (24 k-points) to 15 s (30 k-points) on 16 vCPUs (AMD EPYC), summing to 2.6 min.", "UppASD, classical Heisenberg Monte Carlo temperature scan with the model's ground state (2 spins and 14 couplings per cell, supercells of some thousands of spins): 42 s on 16 vCPUs (AMD EPYC).", "Together these used 55 vCPU-minutes."]}}